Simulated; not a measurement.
{"formula": "Na2TiGeO5", "space_group": "P4/nmm", "property": "orbital make-up of the electronic states", "method": {"name": "r²SCAN, with Löwdin's projections of the states", "program": "our DFT code", "known_error": "In our tests on 61 crystals, our DFT code and VASP agreed within 0.05 eV on a centre and 1 point on a share nine times in ten, but another choice of orbitals often changes a share by 10 to 60% of itself, and typically moves a centre by 0.1 eV, or by 0.3 for an early metal's d and 0.7 for a metal's p."}, "notes": ["Our DFT code projects the states on free atoms' orbitals, made orthogonal by Löwdin's method, and our own script averages over energy, so counts and shares are approximate.", "A shell's centre is the mean energy of the middle 80% of its filled states, over all its element's atoms, and its marks are the means around their 10% and 90% points. Its count includes its share of the bonds, so a formally empty shell has one too.", "What a shell has below the lowest energy that is counted, as in the 2s bands of N, O and F, is left out, so its count can be short.", "Energies are from the valence-band top, and states are counted down to −12 eV, or −17 for Ge 4s. A shell may have gaps between its marks, so its centre is a mean and needn't be a level. Weight in a distant band can pull a mark far out, and the centre too.", "The shares of the highest filled and the lowest empty state are means over any states that are degenerate with them. Those within 0.3 eV can differ, since a flatter band nearby can outweigh that state.", "The rest of the states lies in shells that aren't named, such as most elements' outer s, or in no orbital, as between the atoms. Most metals' empty p shells aren't projected on, so their neighbours' counts and shares take in part of that weight.", "The remaining notes are on the crystal's structure and ground state.", "In a wide-gap oxide of Ti, V, Nb, Ta, Mo or W, the gap in r²SCAN is typically 0 to 15% below the measured edge of absorption, by our tests."], "structure": {"origin_choice": 2, "cell": {"a": 6.643, "c": 5.139}, "sites": [["Na", "4d", 0, 0, 0], ["Ti", "2c", 0.25, 0.25, 0.4272], ["Ge", "2b", 0.75, 0.25, 0.5], ["O", "2c", 0.25, 0.25, 0.7591], ["O", "8i", 0.25, 0.534, 0.3047]], "relaxed_in": "r²SCAN", "starting_structure": "a measured one from the Crystallography Open Database"}, "values": {"filled_shells": {"Ti 3d": {"electrons_per_atom": 2.0, "centre_eV": -2.73, "lower_mark_eV": -4.5, "upper_mark_eV": -1.5}, "Ge 4s": {"electrons_per_atom": 0.5, "centre_eV": -6.84, "lower_mark_eV": -7.1, "upper_mark_eV": -6.5}, "Ge 4p": {"electrons_per_atom": 1.0, "centre_eV": -4.0, "lower_mark_eV": -4.5, "upper_mark_eV": -2.4}, "O 2p": {"electrons_per_atom": 5.0, "centre_eV": -2.17, "lower_mark_eV": -4.7, "upper_mark_eV": -0.7}}, "shares_within_0.3_eV_of_the_valence_band_top_percent": {"O 2p": 98, "Ge 4p": 1, "the rest": 1}, "shares_within_0.3_eV_of_the_conduction_band_bottom_percent": {"Ti 3d": 85, "O 2p": 11, "Ge 4p": 1, "the rest": 3}, "shares_of_the_highest_filled_state_percent": {"O 2p": 99, "the rest": 1}, "shares_of_the_lowest_empty_state_percent": {"Ti 3d": 84, "O 2p": 7, "Ge 4p": 3, "the rest": 5}}, "ground_state": {"method": "r²SCAN", "program": "our DFT code", "energy_above_hull_meV_per_atom": 0, "magnetic_order": "none"}, "run_times": {"this_property": ["Our DFT code, r²SCAN single point with density of states (18 atoms, 80 k-points, 891-point k-mesh for the density of states): 14 s on 16 vCPUs (AMD EPYC)."]}}